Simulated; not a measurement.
{"material": "amorphous Hf₇₁Ta₂₉ oxide", "family": "amorphous high-κ oxides", "design": {"base": "Hf", "second": "Ta", "second_percent": 29, "third": null, "third_percent": 0, "fourth": null, "fourth_percent": 0, "nitrogen": 0}, "nominal_atomic_percent": {"Hf": 22.58, "O": 68.2, "Ta": 9.22}, "method": "One cell of this glass, which learned potentials quenched from the melt and DFT then relaxed. One cell's values scatter about the glass's. Springs kept the hot anions from pairing. So fast a quench leaves more disorder than a real glass has, and the composition may really crystallise or unmix. VASP then calculated the cells in r²SCAN+rVV10 at one k-point, without spin. A cell counts as relaxed if no force is over 0.15 eV/Å. A learned potential proposes how the ions follow a strain or a field, and directions in which it slides are pinned. That can leave one cell's modulus a fifth too high. The moduli are Voigt's averages, an upper bound. Neighbours are counted within 1.32 times the cation's usual distance to its three nearest anions, and their means are over the cations. The mean bond length averages each kind of bond's median. The formation energy is from the elements' crystals and molecules, whose runs had their own cutoff and k-meshes, with no correction. The electrons' responses are plain r²SCAN's. The spectrum is of independent electrons on a finer mesh, with the empty bands raised by HSE06's shift. Tauc's line is fitted where α is 30,000 to 200,000 per cm, and no gap is given where it ends well below the cells' lowest transitions. The index is at 633 nm, from ε∞ in a finite field, with that spectrum's dispersion.", "check_against_measurements": {"summary": "Against measurements on dense films and bulk glasses of oxides and oxynitrides, this method's mean error, and its root-mean-square error in a change, were: density 1% low and 5% (45 cases); Young's modulus 18% low and 21% (29 cases); index 1% high and 3% (34 cases); dielectric constant κ 3% low and 37% (76 cases); Tauc gap 13% low and 23% (31 cases, and 1 with no value). Over amorphous materials of all sorts, they were 1% high and 2% for 50 bond lengths, and 1% high and 13% for 53 coordination numbers. No formation energy or thermal conductivity was compared.", "properties": {"density": {"bar": "met", "least_change_taken_as_resolved": "12%"}, "Young's modulus": {"bar": "missed, with an error in a change of 21% (23% among films), against a bar of 11% and 64% for predicting no change", "least_change_taken_as_resolved": "26%"}, "refractive index": {"bar": "missed, with an error in a change of 4.1% among films, against a bar of 3.5% and 19% for predicting no change", "least_change_taken_as_resolved": "7%"}, "dielectric constant κ": {"bar": "missed, with an error in a change of 37% (45% among films), against a bar of 15% and 90% for predicting no change", "least_change_taken_as_resolved": "57%"}, "Tauc gap": {"bar": "missed, with an error in a change of 23%, against a bar of 9% and 39% for predicting no change", "least_change_taken_as_resolved": "26%"}, "mean bond length": {"bar": "missed, with an error in a change of 2.7% among films, against a bar of 2% and 22% for predicting no change", "least_change_taken_as_resolved": "4%"}, "mean coordination number": {"bar": "missed, with an error in a change of 13% (15% among films), against a bar of 10% and 69% for predicting no change", "least_change_taken_as_resolved": "17%"}}}, "atoms_in_the_cell": {"Hf": 23, "O": 66, "Ta": 8}, "density_g_per_cm3": 9.058, "youngs_modulus_gpa": 129.062, "mean_coordination": 6.355, "mean_bond_length_angstrom": 2.081, "formation_energy_ev_per_atom": -3.527, "bulk_modulus_gpa": 94.936, "shear_modulus_gpa": 50.675, "failures": [], "structure_from_the_learned_potential": {"cubic_cell_side_angstrom": 10.71, "positions_angstrom": {"Hf": [[7.731, 0.269, 1.904], [2.442, 6.899, 0.947], [1.26, 5.613, 3.773], [10.689, 9.895, 1.435], [8.005, 4.368, 10.063], [5.864, 6.274, 1.648], [0.666, 3.091, 1.132], [1.618, 0.97, 3.594], [2.694, 3.431, 5.827], [10.453, 7.739, 6.586], [7.891, 6.417, 4.294], [0.635, 0.393, 6.597], [6.777, 3.365, 2.804], [1.824, 9.286, 9.222], [3.875, 10.449, 0.976], [4.293, 0.442, 7.822], [5.276, 4.282, 8.024], [9.719, 3.288, 4.319], [8.009, 8.443, 9.987], [7.916, 2.129, 7.22], [4.648, 5.853, 4.679], [6.234, 1.428, 10.113], [4.664, 7.606, 9.598]], "O": [[8.36, 6.946, 2.395], [9.377, 0.95, 0.842], [9.668, 4.218, 0.778], [9.258, 10.183, 3.171], [6.384, 7.535, 0.085], [9.931, 9.694, 5.769], [9.709, 0.872, 7.733], [7.75, 0.775, 5.809], [7.133, 4.813, 1.186], [6.316, 6.198, 5.905], [6.619, 10.473, 3.602], [6.014, 7.02, 3.512], [2.964, 4.698, 4.197], [1.322, 9.68, 2.985], [4.174, 1.044, 10.009], [2.43, 3.039, 0.179], [4.568, 6.064, 8.471], [6.386, 8.215, 8.384], [8.499, 2.151, 3.237], [0.369, 2.026, 9.849], [0.803, 3.242, 3.166], [8.589, 9.248, 1.018], [8.902, 7.96, 8.098], [0.84, 4.454, 5.514], [0.531, 6.19, 7.485], [9.568, 4.372, 8.76], [4.176, 5.993, 0.562], [3.883, 9.345, 8.723], [1.716, 4.239, 8.655], [0.278, 7.714, 1.278], [8.927, 6.369, 6.084], [8.181, 2.317, 9.383], [1.138, 5.337, 1.568], [2.335, 7.437, 9.721], [2.011, 10.201, 5.315], [9.955, 5.38, 3.441], [0.846, 7.381, 4.86], [2.145, 0.532, 8.254], [3.767, 2.604, 7.839], [3.935, 8.464, 0.828], [3.092, 1.806, 4.85], [4.049, 9.459, 3.548], [5.659, 2.191, 3.965], [7.792, 10.525, 9.62], [0.121, 1.432, 4.89], [6.668, 3.521, 6.882], [2.571, 7.106, 2.963], [7.642, 8.374, 5.337], [3.58, 0.94, 2.568], [5.26, 4.746, 2.968], [9.392, 3.304, 6.339], [10.457, 9.789, 9.913], [7.195, 5.56, 8.529], [1.19, 2.488, 7.132], [0.886, 9.134, 7.491], [4.759, 0.053, 5.94], [4.269, 4.555, 6.236], [3.586, 7.424, 5.362], [5.931, 10.562, 0.83], [7.799, 4.421, 4.195], [1.939, 10.095, 0.343], [6.939, 2.089, 1.209], [6.13, 1.091, 8.094], [5.997, 3.483, 9.756], [8.904, 6.51, 10.502], [0.814, 1.152, 1.793]], "Ta": [[2.173, 2.456, 9.119], [8.315, 10.031, 4.828], [9.512, 0.744, 9.648], [9.801, 6.174, 1.426], [4.847, 0.542, 4.141], [0.143, 4.367, 7.469], [7.365, 6.97, 7.302], [2.555, 8.608, 4.32]]}}, "structure_relaxed_by_dft": {"cubic_cell_side_angstrom": 10.661, "positions_angstrom": {"Hf": [[7.688, 0.247, 1.864], [2.486, 6.791, 0.93], [1.259, 5.526, 3.723], [10.64, 9.853, 1.434], [7.951, 4.355, 10.007], [5.923, 6.321, 1.666], [0.637, 3.075, 1.121], [1.63, 0.955, 3.61], [2.667, 3.409, 5.857], [10.41, 7.687, 6.536], [7.842, 6.356, 4.269], [0.607, 0.375, 6.592], [6.772, 3.352, 2.753], [1.818, 9.234, 9.186], [3.801, 10.367, 1.083], [4.26, 0.416, 7.72], [5.266, 4.289, 7.944], [9.663, 3.233, 4.339], [8.012, 8.426, 9.914], [7.844, 2.103, 7.189], [4.594, 5.852, 4.648], [6.116, 1.436, 10.073], [4.662, 7.595, 9.556]], "O": [[8.14, 6.84, 2.3], [9.374, 0.954, 0.876], [9.588, 4.217, 0.821], [9.227, 10.121, 3.154], [6.369, 7.582, 0.09], [9.89, 9.624, 5.722], [9.623, 0.818, 7.702], [7.731, 0.781, 5.749], [7.054, 4.763, 1.135], [6.301, 6.087, 5.846], [6.6, 10.388, 3.568], [5.946, 7.064, 3.536], [2.959, 4.621, 4.182], [1.326, 9.634, 2.971], [4.054, 1.08, 9.959], [2.407, 3.088, 0.195], [4.618, 6.096, 8.378], [6.393, 8.219, 8.346], [8.462, 2.104, 3.215], [0.382, 2.022, 9.808], [0.74, 3.317, 3.162], [8.573, 9.183, 1.032], [8.871, 7.913, 8.038], [0.807, 4.421, 5.488], [0.565, 6.177, 7.47], [9.608, 4.361, 8.817], [4.239, 5.97, 0.534], [3.869, 9.307, 8.679], [1.835, 4.208, 8.529], [0.28, 7.674, 1.295], [8.895, 6.32, 6.049], [8.138, 2.326, 9.318], [1.125, 5.29, 1.539], [2.347, 7.388, 9.68], [2.006, 10.135, 5.302], [9.879, 5.519, 3.422], [0.914, 7.353, 4.829], [2.13, 0.502, 8.207], [3.773, 2.554, 7.744], [3.893, 8.404, 0.835], [3.098, 1.762, 4.918], [3.996, 9.475, 3.365], [5.652, 2.172, 3.908], [7.715, 10.52, 9.698], [0.116, 1.438, 4.885], [6.58, 3.452, 6.767], [2.64, 7.001, 2.965], [7.59, 8.305, 5.358], [3.524, 1.048, 2.582], [5.303, 4.767, 2.993], [9.338, 3.293, 6.369], [10.37, 9.735, 9.858], [7.183, 5.498, 8.443], [1.157, 2.44, 7.137], [0.858, 9.077, 7.475], [4.789, 10.617, 5.877], [4.171, 4.615, 6.248], [3.644, 7.5, 5.374], [5.81, 10.555, 0.881], [7.818, 4.362, 4.17], [1.891, 10.058, 0.349], [6.954, 2.081, 1.156], [6.097, 1.029, 8.067], [5.932, 3.463, 9.681], [8.84, 6.488, 10.436], [0.827, 1.174, 1.825]], "Ta": [[2.226, 2.415, 9.097], [8.258, 9.963, 4.789], [9.458, 0.78, 9.624], [9.733, 6.157, 1.423], [4.823, 0.538, 4.102], [0.163, 4.347, 7.46], [7.309, 6.957, 7.233], [2.54, 8.549, 4.293]]}}, "run_times": ["melt and quench on the learned potential PET-MAD-S 1.6 (with VASP's single points, to correct its pressure), 5 runs (97 to 104 atoms): 4,919 to 8,548 s each on 4 vCPUs (AMD EPYC).", "r²SCAN+rVV10 relaxation in VASP, 6 runs (97 to 104 atoms): 512 to 901 s each on 16 vCPUs (AMD EPYC).", "r²SCAN response to a field in VASP, 4 runs (97 to 104 atoms): 1,697 to 2,382 s each on 16 vCPUs (AMD EPYC).", "r²SCAN+rVV10 force constants in VASP, 4 runs (97 to 104 atoms): 604 to 1,343 s each on 16 vCPUs (AMD EPYC).", "r²SCAN+rVV10 elastic constants in VASP, 6 runs (97 to 104 atoms): 888 to 1,805 s each on 16 vCPUs (AMD EPYC, Intel Xeon).", "HSE06 levels in VASP, 4 runs (97 to 104 atoms): 205 to 303 s each on 16 vCPUs (AMD EPYC, Intel Xeon).", "r²SCAN optical spectrum in VASP, 4 runs (97 to 104 atoms): 766 to 1,106 s each on 16 vCPUs (AMD EPYC).", "melt and quench on the learned potential PET-MAD-S 1.6 (104 atoms): 4,305 s on 4 vCPUs (Intel Xeon)."]}